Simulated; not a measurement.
{"formula": "GdTmCl6", "space_group": "C2", "property": "refractive index and optical absorption", "method": {"name": "r²SCAN+rVV10 by independent particles, moved to HSE06's gap, without excitons, local fields, phonons or spin–orbit coupling", "program": "our DFT code", "known_error": "We have no test on magnets or with 4f electrons held in the core, and in our tests on 54 other crystals with direct gaps over 1.2 eV, it missed the refractive index measured below the gap by 3% on average."}, "notes": ["Spin–orbit coupling, which is left out, may lower the onsets.", "The onsets rest on HSE06's gap, which is too narrow in such halides, and leave out excitons, which lower a real edge and so take back part of that error. In our tests on five, that gap lay from 1.5 eV under the measured edge of absorption to 0.3 above it.", "The remaining notes are on the crystal's structure and ground state.", "Tm is calculated as trivalent, with its 4f electrons held in the core, so their moment and levels are left out. Its PAW file is pslibrary's, regenerated with an added f projector that was set by agreement with VASP.", "Tm's empty 4f level may really lie below the conduction band, and narrow the gap.", "The gap in r²SCAN+rVV10 is usually too narrow, unless a real 4f level lies inside it.", "r²SCAN+rVV10 can choose the wrong magnetic order, or give one to a crystal that really has none."], "caution": "The crystal's structure or ground state is in some doubt; see the notes after the results.", "values": {"refractive_index_at_long_wavelengths": 1.7, "electronic_permittivity": 2.89, "refractive_index_at_589_nm": 1.72, "refractive_index_at_589_nm_by_polarisation": {"perpendicular to the ab plane": 1.7, "along a": 1.73, "along b": 1.73}, "birefringence_at_long_wavelengths": 0.03, "birefringence_at_589_nm": 0.032, "abbe_number": 47, "onset_of_direct_absorption_at_1_per_μm_eV": 6.09, "onset_above_band_gap_eV": 0.29, "onset_of_direct_absorption_at_10_per_μm_eV": 7.12, "direct_absorption_at_589_nm_per_μm": 0, "efficiency_of_an_ideal_solar_cell_0.5_μm_thick_by_direct_absorption_percent": 0.0}, "structure": {"cell": {"a": 6.835, "b": 11.795, "c": 6.317, "beta": 111.02}, "sites": [["Gd", "2a", 0, 0, 0], ["Tm", "2a", 0, 0.6674, 0], ["Cl", "4c", 0.2203, 0.8294, 0.2527], ["Cl", "4c", 0.2349, 0.6582, 0.7563], ["Cl", "4c", 0.2469, 0.014, 0.754]], "relaxed_in": "r²SCAN+rVV10", "starting_structure": "a calculated one from the Open Quantum Materials Database"}, "ground_state": {"method": "r²SCAN+rVV10", "program": "our DFT code", "energy_above_hull_meV_per_atom": 33, "magnetic_order_without_the_4f_moments_of_Tm": "ferromagnetic", "kind_of_order_is_decided_in_this_method": false}, "notes_on_the_results": {"notes": ["Every transition is moved up by 1.70 eV, which makes the least direct gap 5.94 eV, as in HSE06. The band gap in HSE06 is 5.79 eV, and without phonons nothing is absorbed between the two.", "The transition across r²SCAN+rVV10's least direct gap, at Γ, is forbidden or nearly so: its Kane energy 2|p|²/m is under 0.01 eV. The first transition at that point whose mean Kane energy is 1 eV or more lies 1.64 eV higher.", "The polarisations' onsets lie close together: their spread, from where one reaches 1 per μm to where all do, is 0.02 eV.", "Up to 13 eV, the mean ε₂, smoothed by 0.1 eV, has peaks of 0.40 at 6.4 eV, 3.4 at 8.3 eV and 4.7 at 10.8 eV.", "In a magnet one shift for all transitions is crude, and those within an ion's own shell, which colour many such crystals, are missing. Local fields would lower the index and the absorption most for light polarised perpendicular to its layers. In our tests on four layered semiconductors, that index less the one within the layers was 0.2 to 0.6 too high, so a large birefringence may be half the real one, and a small one many times too small or of the wrong sign. The 4f electrons of Tm are held in the core, so every transition from or to them is missing, and the real crystal can absorb light below these onsets. r²SCAN+rVV10 misplaces the f levels of Gd, so the transitions from or to them are unreliable.", "The remaining notes are on the crystal's structure and ground state.", "The magnetic order is undecided, since the lowest states are too close to rank with confidence.", "The gap depends on the order: in r²SCAN+rVV10 and on the same k-points, another state, with opposed spins and no net moment, has a gap that is 0.06 eV wider."]}, "run_times": {"this_property": ["Our DFT code, HSE06 single point with band energies (8 atoms, 3×3×3 k-mesh, bands at 7 k-points, spin-polarised): 3.6 min on 16 vCPUs (Intel Xeon).", "Our DFT code, r²SCAN+rVV10 single point with independent-particle optics (8 atoms, 192 k-points, 99 bands, k·p interpolation between the k-points, spin-polarised): 2.0 min on 16 vCPUs (Intel Xeon).", "Our DFT code, r²SCAN+rVV10 single point with independent-particle optics (8 atoms, 192 k-points, 1 k-point for the optics, 38 empty bands, spin-polarised): 61 s on 16 vCPUs (Intel Xeon).", "Together these used 1.8 vCPU-hours."]}}